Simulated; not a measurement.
{"formula": "Ca3SbAs", "space_group": "Cmce", "property": "band gap", "method": {"name": "HSE06, without phonons or spin–orbit coupling, but for the values that name the coupling", "program": "dft", "known_error": "In our tests on 27 semiconductors to which it gave under 1 eV, HSE06 missed the measured gap by 0.2 eV on average."}, "notes": ["The change that spin–orbit coupling makes to the gap is from HSE06 made self-consistent with it.", "In our tests on 16 gaps under 4 eV, HSE06 with the coupling was 0.2 eV narrower than measured on average, and it can be 1 eV narrower in an ionic crystal.", "The remaining notes are on the crystal's structure and ground state.", "The ground state's two gaps alone don't show whether spin–orbit coupling has inverted the bands."], "caution": "Some of these results are doubtful; see the notes after them.", "structure": {"cell": {"a": 13.381, "b": 10.853, "c": 8.15}, "sites": [["Ca", "8f", 0, 0.0722, 0.1833], ["Ca", "16g", 0.1495, 0.1713, 0.5919], ["Sb", "8e", 0.25, 0.0847, 0.25], ["As", "8f", 0, 0.1966, 0.8675]], "relaxed_in": "r²SCAN+rVV10", "starting_structure": "a calculated one from the Alexandria database"}, "values": {"band_gap_eV": 0.26, "gap_type": "direct", "valence_top_at": "Γ", "conduction_bottom_at": "Γ", "least_direct_gap_eV": 0.26, "band_gap_with_spin_orbit_eV": 0.2, "least_direct_gap_with_spin_orbit_eV": 0.2}, "ground_state": {"method": "r²SCAN+rVV10", "program": "dft", "energy_above_hull_meV_per_atom": 94, "band_gap_eV": 0.11, "band_gap_with_spin_orbit_eV": 0.06, "magnetic_order": "none"}, "notes_on_the_results": {"notes": ["In so narrow a gap the coupling may have inverted the bands, which this calculation doesn't check.", "The remaining notes are on the crystal's structure and ground state.", "Another structure of this formula, one from Alexandria in space group Pmmn, lies 88 meV per atom below the crystal."]}, "run_times": {"this_property": ["HSE06 single point with band energies, 6 runs (20 atoms): from 53 s (3×3×3 k-mesh, bands at 5 k-points) to 90 s (32 k-points, bands at 4 k-points) on 32 vCPUs (Intel Xeon), summing to 6.8 min.", "HSE06 single point with band energies, 3 runs (20 atoms, 8 k-points, bands at 4 k-points): 39 to 71 s each on 16 vCPUs (Intel Xeon), summing to 2.9 min.", "HSE06+SOC single point (20 atoms, 3×3×3 k-mesh): 4.7 min on 32 vCPUs (Intel Xeon).", "HSE06+SOC single point with band energies, 2 runs (20 atoms, 3×3×3 k-mesh, bands at 5 k-points): 22 to 26 min each on 8 vCPUs (Intel Xeon).", "Together these used 13 vCPU-hours."]}}